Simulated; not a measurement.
{"formula": "ZnAl2Se4", "space_group": "I-4", "property": "surface energy and band edges", "of": {"face": "(1 0 1)", "terminations": ["Se, with Zn at 0.65 Å beneath it as cut", "Se, with Al at 0.59 Å beneath it as cut"]}, "method": {"name": "r²SCAN on a slab", "program": "dft"}, "notes": ["The cut breaks 2.9 Al–Se (2.40 Å) and 2.9 Zn–Se (2.47 Å) bonds per nm², for the two new faces together.", "The slab's two sides differ, so its energy and stress are their means, and any pair of numbers is in the order of the terminations.", "The slab is bare and stoichiometric. A learned potential (PET-OMat) chose its cut.", "The remaining notes are on the crystal's structure and ground state.", "The gap in r²SCAN is typically 20 to 30% too narrow, by our tests."], "caution": "Some of these results are doubtful; see the notes after them.", "structure": {"cell": {"a": 5.571, "c": 10.909}, "sites": [["Zn", "2a", 0, 0, 0], ["Al", "2b", 0, 0, 0.5], ["Al", "2c", 0, 0.5, 0.25], ["Se", "8g", 0.2385, 0.2511, 0.6313]], "relaxed_in": "r²SCAN", "starting_structure": "a measured one from the Crystallography Open Database", "slab": {"atoms": 35, "thickness_A": 24.8, "surface_cell": {"a": 5.57, "b": 6.73, "gamma": 114.5}}}, "values": {"mean_surface_energy_J_per_m2": null, "ionisation_energy_eV": null, "electron_affinity_eV": null}, "ground_state": {"method": "r²SCAN", "program": "dft", "energy_above_hull_meV_per_atom": 0, "magnetic_order": "none"}, "notes_on_the_results": {"notes": ["As cut, the slab has an electric field inside, from a polar cut or from charge that passes between its sides, and it wasn't relaxed. Another termination of this face needn't have one. Such a field tilts a slab's levels, and makes its energy depend on its thickness. So its figures are unreliable, and none is given as a value.", "The remaining notes are on the crystal's structure and ground state.", "Only estimates put some other structures of this formula higher, so one may still be lower. They rest partly on a stored DFT result in the DFT code's r²SCAN+rVV10, shifted by a fit to the scale of the DFT code's r²SCAN, and partly on a structure that a learned potential relaxed, and DFT didn't."], "on_the_method": {"known_error": "None applies, since it gives no value."}}, "run_times": {"this_property": ["The learned potential PET-OMat, first guess at the structure, which DFT may not use (7 atoms): 9 s on 4 vCPUs (AMD EPYC).", "The learned potential PET-OMat, screening and relaxations of candidate slabs, 4 runs (at most 128 atoms): from 32 s (1 face) to 3.1 min (13 faces) on 16 vCPUs, summing to 6.0 min.", "r²SCAN single point, 22 runs: from 17 s (56 atoms, 2 k-points, cell with vacuum) to 2.6 min (42 atoms, 81 k-points, cell with vacuum) on 16 vCPUs (AMD EPYC), summing to 19 min.", "r²SCAN single point, 9 runs: from 19 s (14 atoms, 45 k-points) to 1.7 min (28 atoms, 6 k-points, cell with vacuum) on 4 vCPUs, summing to 7.0 min.", "r²SCAN relaxation in a fixed cell, 8 runs (cell with vacuum): from 31 s (28 atoms, 6 k-points, 5 steps) to 2.2 min (84 atoms, 6 k-points, 6 steps) on 16 vCPUs (AMD EPYC), summing to 9.9 min.", "r²SCAN single point with band energies, 4 runs (cell with vacuum): from 61 s (42 atoms, 8 k-points, bands at 18 k-points) to 3.4 min (84 atoms, 6 k-points, bands at 17 k-points) on 16 vCPUs (AMD EPYC), summing to 9.0 min.", "r²SCAN single point with band energies (7 atoms, 4×4×4 k-mesh, bands at 1 k-point): 19 s on 4 vCPUs (Intel Xeon).", "HSE06 single point with band energies (7 atoms, 4×4×4 k-mesh, bands at 2 k-points): 18 s on 16 vCPUs (AMD EPYC).", "HSE06 single point, 4 runs (cell with vacuum): from 12 min (56 atoms, 2 k-points) to 75 min (56 atoms, 4 k-points) on 16 vCPUs (AMD EPYC), summing to 2.2 h.", "Together these used 48 vCPU-hours.", "These runs were for 7 cuts of its faces together."]}}